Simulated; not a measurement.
{"formula": "Sr2PdO3", "space_group": "Immm", "property": "electric field gradients and quadrupole couplings", "method": {"name": "r²SCAN", "program": "dft", "known_error": "In our tests on 74 crystals, 83 quadrupole couplings of various elements lay typically 10% from the measured ones, and within 25% four times in five, though small ones can be far off."}, "notes": ["The gradients are for atoms at rest. Vzz is the tensor's principal value of largest size. A coupling is the size of eQVzz/h, for the isotope's tabulated quadrupole moment Q (Stone, IAEA, INDC(NDS)-0833, 2021). A site's number counts its element's sites in the structure's order."], "caution": "Some of these results are doubtful; see the notes after them.", "values": {"sites": {"Sr": {"Vzz_1e21_V_per_m2": -0.98, "asymmetry": 0.91, "isotope": "87Sr", "quadrupole_coupling_size_MHz": 7.26, "highest_NQR_line_MHz": 1.12}, "Pd": {"Vzz_1e21_V_per_m2": null}, "O1": {"Vzz_1e21_V_per_m2": 15.3, "asymmetry": 0.21, "Vzz_axis": "along b (towards a neighbouring Pd)", "isotope": "17O", "quadrupole_coupling_size_MHz": 9.48, "highest_NQR_line_MHz": 2.82}, "O2": {"Vzz_1e21_V_per_m2": 9.19, "asymmetry": 0.07, "Vzz_axis": "along c (towards a neighbouring Pd)", "isotope": "17O", "quadrupole_coupling_size_MHz": 5.69, "highest_NQR_line_MHz": 1.71}}}, "structure": {"cell": {"a": 3.534, "b": 4, "c": 12.796}, "sites": [["Sr", "4i", 0, 0, 0.353], ["Pd", "2a", 0, 0, 0], ["O", "2d", 0.5, 0, 0.5], ["O", "4i", 0, 0, 0.1602]], "relaxed_in": "r²SCAN", "starting_structure": "a measured one from the Crystallography Open Database"}, "ground_state": {"method": "r²SCAN", "program": "dft", "energy_above_hull_meV_per_atom": 0, "magnetic_order": "none"}, "notes_on_the_results": {"notes": ["In 10²¹ V/m², Vzz comes out as −8.39 (asymmetry 0.32) at Pd. That isn't given as a value, since it's what is left of large parts that cancel, on which our codes have disagreed.", "By Löwdin's projections, O1's p orbital along the axis of Vzz holds 1.43 electrons, and the two across it 1.78 each on average; O2's p orbital along the axis of Vzz holds 1.50 electrons, and the two across it 1.73 each on average. These counts move charge from anions to cations, so they compare only between sites with like neighbours, and to about 0.03 electron. They can explain a change of tens of percent in a gradient, but no smaller one.", "Where the asymmetry is near 1, Vzz's sign and axis say little.", "The remaining notes are on the crystal's structure and ground state.", "In our tests on compounds of Rh, Ir, Pd, Pt or Au with oxygen or a halogen, so narrow a gap in r²SCAN was typically 45 to 65% narrower than HSE06's, which may itself be too wide."]}, "run_times": {"this_property": ["r²SCAN single point with electric field gradients (6 atoms, 405 k-points): 9 s on 4 vCPUs (AMD EPYC).", "r²SCAN single point (6 atoms, 405 k-points): 5 s on 4 vCPUs (AMD EPYC).", "Together these used 56 vCPU-seconds."]}}